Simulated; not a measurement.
{"formula": "La2Ir3PdSb4", "space_group": "P-4m2", "property": "relaxed structure and formation energy", "method": {"name": "r²SCAN", "program": "our DFT code", "known_error": "On compounds other than oxides and halides in our tests, it missed measured formation enthalpies by 0.06 eV per atom and volumes by 1.6% on average. Its competing phases and elements may have used any of our builds. Put on one zero, their energies agreed within 0.13 meV per atom in nine of ten, but about one magnetic run in fifty ended in another state."}, "notes": ["A learned potential took the relaxation's first steps, and DFT finished it. No distortion of lower symmetry was looked for, except any that an order of spins or orbitals brings, so the crystal may be unstable against one.", "The values with spin–orbit coupling rest on a further run, with no atom moved. All the others leave it out. In our tests on six compounds, our DFT code and VASP differed by 0.01 eV per atom on average in the coupling's effect on the formation energy.", "The hull is built from a list of measured and predicted phases of these elements, in the same method. Most of those were relaxed by a learned potential and then loosely by DFT, which in a few left the potential's cell as it was.", "In our tests the cohesive energies of 22 transition metals missed by 0.4 eV per atom on average, and a compound carries its elements' errors in proportion.", "The states at the Fermi level are averaged over about 0.1 eV.", "A label such as Ir1 counts that element's sites, in the structure's order.", "Our list of phases has no other structure of this formula, so none was compared."], "values": {"formation_energy_eV_per_atom": -0.824, "energy_above_hull_meV_per_atom": 8, "cohesive_energy_eV_per_atom": 5.18, "band_gap_eV": 0.0, "states_at_fermi_level_per_eV_per_atom": 0.6, "unenhanced_sommerfeld_coefficient_mJ_per_K2_per_mol_of_atoms": 1.42, "density_g_per_cm3": 10.85, "volume_Å3_per_atom": 22.16, "magnetic_order": "none", "formation_energy_with_spin_orbit_eV_per_atom": -0.81, "band_gap_with_spin_orbit_eV": 0.0, "states_at_fermi_level_with_spin_orbit_per_eV_per_atom": 0.61, "dimensions_of_bonding": 3, "is_polar": false, "nearest_neighbours_Å": {"Ir–Sb": 2.6, "Pd–Sb": 2.68, "La–Ir": 3.45}, "neighbours": {"La": "6 Ir (2 at 3.45 and 4 at 3.56 Å), 2 Pd at 3.45 Å and 8 Sb at 3.49 Å [1 more Sb at 3.90 Å]", "Ir1": "4 Sb at 2.68 Å, 4 Pd at 3.27 Å and 4 La at 3.45 Å", "Ir2": "5 Sb (1 at 2.60 and 4 at 2.62 Å) and 4 La at 3.56 Å", "Pd": "4 Sb at 2.68 Å, 4 Ir at 3.27 Å and 4 La at 3.45 Å", "Sb1 and Sb2": "4 Ir at 2.62 Å, 4 Sb at 3.27 Å and 4 La at 3.49 Å", "Sb3": "3 Ir (1 at 2.60 and 2 at 2.68 Å), 2 Pd at 2.68 Å and 4 La at 3.49 Å [1 more La at 3.90 Å]"}, "lowest_mixture_of_other_formulas": [{"formula": "La2Ir3Sb4", "space_group": "Pnma", "share_of_atoms": 0.45, "formation_energy_eV_per_atom": -0.86, "structure_is_from": "the Materials Project"}, {"formula": "LaPdSb", "space_group": "P6_3/mmc", "share_of_atoms": 0.3, "formation_energy_eV_per_atom": -1.268, "structure_is_from": "the Materials Project"}, {"formula": "IrSb2", "space_group": "P2_1/c", "share_of_atoms": 0.15, "formation_energy_eV_per_atom": -0.434, "structure_is_from": "the Materials Project"}, {"formula": "Ir", "share_of_atoms": 0.1}], "energy_above_that_mixture_meV_per_atom": 8}, "structure": {"cell": {"a": 4.63, "c": 10.339}, "sites": [["La", "2g", 0, 0.5, 0.247], ["Ir", "1a", 0, 0, 0], ["Ir", "2g", 0, 0.5, 0.6182], ["Pd", "1b", 0.5, 0.5, 0], ["Sb", "1c", 0.5, 0.5, 0.5], ["Sb", "1d", 0, 0, 0.5], ["Sb", "2g", 0, 0.5, 0.8696]], "relaxed_in": "r²SCAN", "before_relaxation": {"source": "a calculated one from the Alexandria database", "space_group": "P-4m2", "cell": {"a": 4.647, "c": 10.415}, "sites": [["La", "2g", 0, 0.5, 0.2455], ["Ir", "1a", 0, 0, 0], ["Ir", "2g", 0, 0.5, 0.6194], ["Pd", "1b", 0.5, 0.5, 0], ["Sb", "1c", 0.5, 0.5, 0.5], ["Sb", "1d", 0, 0, 0.5], ["Sb", "2g", 0, 0.5, 0.8687]]}}, "notes_on_the_results": {"notes": ["The formation energy is relative to double hcp La, fcc Ir, fcc Pd (ferromagnetic in r²SCAN, unlike the real metal; the moments lower that metal by about 10 meV per Pd atom) and rhombohedral Sb.", "No lower state came from starting with parallel or opposed spins."]}, "run_times": {"relaxation_and_ground_state": ["The learned potential PET-MAD, first guess at the structure, which DFT may not use (10 atoms): 13 s on 4 vCPUs (AMD EPYC).", "Our DFT code, r²SCAN single point, 8 runs: from 12 s (10 atoms, 144 k-points, light settings) to 74 s (20 atoms, 72 k-points, spin-polarised, light settings) on 4 vCPUs (AMD EPYC), summing to 4.7 min.", "Our DFT code, r²SCAN single point (20 atoms, 72 k-points, spin-polarised, light settings): 28 s on 16 vCPUs (AMD EPYC).", "Our DFT code, r²SCAN relaxation (10 atoms, 192 k-points, 5 steps): 13 s on 16 vCPUs (AMD EPYC).", "Our DFT code, r²SCAN single point with band energies (10 atoms, 196 k-points, bands at 121 k-points): 15 s on 16 vCPUs (AMD EPYC).", "Our DFT code, r²SCAN single point with density of states (10 atoms, 147 k-points, 1,176-point k-mesh for the density of states): 13 s on 16 vCPUs (AMD EPYC).", "Our DFT code, r²SCAN+SOC single point with density of states (10 atoms, 147 k-points, 1,176-point k-mesh for the density of states): 42 s on 16 vCPUs (AMD EPYC).", "Together these used 49 vCPU-minutes."]}}